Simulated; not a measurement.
{"formula": "BiIrTe", "space_group": "P2_1/c", "property": "band gap", "method": {"name": "HSE06, without phonons or spin–orbit coupling, but for the values that name the coupling", "program": "dft", "known_error": "In our tests HSE06 closed several narrow gaps, of up to 0.3 eV, and an optical one of 0.75 eV. A zero can also be false where the real crystal has a lower symmetry."}, "notes": ["The calculation keeps the crystal's symmetry, so it could miss a gap that needs orbitals or charges to order, or atoms to pair."], "structure": {"cell": {"a": 6.806, "b": 6.533, "c": 6.808, "beta": 105.6}, "sites": [["Bi", "4e", 0.1378, 0.1383, 0.3628], ["Ir", "4e", 0.259, 0.507, 0.253], ["Te", "4e", 0.3582, 0.6296, 0.641]], "relaxed_in": "r²SCAN+rVV10", "starting_structure": "a calculated one from the Alexandria database"}, "values": {"band_gap_eV": 0.0, "band_gap_with_spin_orbit_eV": 0.0}, "ground_state": {"method": "r²SCAN+rVV10", "program": "dft", "energy_above_hull_meV_per_atom": 18, "band_gap_eV": 0.0, "band_gap_with_spin_orbit_eV": 0.0, "magnetic_order": "none"}, "notes_on_the_results": {"notes": ["The valence and conduction bands overlap, by at least 0.29 eV.", "When HSE06 is made self-consistent with spin–orbit coupling, any gap is still under 0.05 eV.", "The remaining notes are on the crystal's structure and ground state.", "The crystal lies 18 meV per atom above another structure of this formula, one from the Materials Project in space group P2_13.", "Spin–orbit coupling takes the ground state's density of states at the Fermi level from 0.13 to 0.09 per eV per atom."]}, "run_times": {"this_property": ["HSE06 single point with band energies (12 atoms, 48 k-points, bands at 4 k-points): 39 s on 16 vCPUs (Intel Xeon).", "HSE06 single point (12 atoms, 48 k-points): 36 s on 16 vCPUs (Intel Xeon).", "HSE06+SOC single point with band energies (12 atoms, 48 k-points, bands at 3 k-points): 5.8 min on 32 vCPUs (Intel Xeon).", "Together these used 3.4 vCPU-hours."]}}